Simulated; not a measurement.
{"formula": "Zr3SnO4F6", "space_group": "Fm-3m", "property": "relaxed structure and formation energy", "method": {"name": "r²SCAN", "program": "dft", "known_error": "On oxides and halides in our tests, it missed measured formation enthalpies by 0.07 eV per atom and volumes by 1% on average. Its competing phases and elements may have used one too. Put on one zero, their energies agreed within 0.13 meV per atom in nine of ten, but about one magnetic run in fifty ended in another state."}, "notes": ["A learned potential took the relaxation's first steps, and DFT finished it. No distortion of lower symmetry was looked for, except any that an order of spins or orbitals brings, so the crystal may be unstable against one.", "The values with spin–orbit coupling rest on a further run, with no atom moved. All the others leave it out.", "The hull is built from a list of measured and predicted phases of these elements, in the same method. Most of those were relaxed by a learned potential and then loosely by DFT, which in a few left the potential's cell as it was.", "In our tests the cohesive energies of 22 transition metals missed by 0.4 eV per atom on average, and a compound carries its elements' errors in proportion.", "Our list of phases has no other structure of this formula, so none was compared.", "The gap in r²SCAN is typically 20 to 30% too narrow, by our tests."], "values": {"formation_energy_eV_per_atom": -3.585, "energy_above_hull_meV_per_atom": 0, "cohesive_energy_eV_per_atom": 6.23, "band_gap_eV": 2.56, "gap_is_direct": false, "least_direct_gap_eV": 3.29, "density_g_per_cm3": 5.82, "volume_Å3_per_atom": 11.62, "magnetic_order": "none", "formation_energy_with_spin_orbit_eV_per_atom": -3.583, "band_gap_with_spin_orbit_eV": 2.54, "least_direct_gap_with_spin_orbit_eV": 3.27, "dimensions_of_bonding": 3, "is_polar": false, "nearest_neighbours_Å": {"Zr–O": 2.15, "Zr–F": 2.17, "Sn–O": 2.52}, "neighbours": {"Zr": "4 O at 2.15 Å and 4 F at 2.17 Å [ZrO₄F₄ square antiprism]", "Sn": "4 O at 2.52 Å [SnO₄ tetrahedron]", "O": "3 Zr at 2.15 Å and 1 Sn at 2.52 Å", "F": "2 Zr at 2.17 Å (159° apart)"}, "shortest_distances_of_other_pairs_Å": {"Zr–Zr": 3.45, "Zr–Sn": 3.87}, "lowest_mixture_of_other_formulas": [{"formula": "Zr6SnO2F22", "space_group": "P6_3mc", "share_of_atoms": 0.604, "formation_energy_eV_per_atom": -3.864, "structure_is_by_analogy": true}, {"formula": "ZrO2", "space_group": "P2_1/c", "share_of_atoms": 0.292, "formation_energy_eV_per_atom": -3.742, "structure_is_from": "the Materials Project"}, {"formula": "SnO2", "space_group": "P4_2/mnm", "share_of_atoms": 0.078, "formation_energy_eV_per_atom": -1.869, "structure_is_from": "the Materials Project"}, {"formula": "Sn", "share_of_atoms": 0.026}], "energy_above_that_mixture_meV_per_atom": -13}, "structure": {"cell": {"a": 10.917}, "sites": [["Zr", "24e", 0.2764, 0, 0], ["Sn", "8c", 0.25, 0.25, 0.25], ["O", "32f", 0.3831, 0.3831, 0.3831], ["F", "48h", 0, 0.1639, 0.1639]], "relaxed_in": "r²SCAN", "before_relaxation": {"source": "a guess, made by putting other elements into another crystal's structure, and relaxing or resizing it with learned potentials", "space_group": "Fm-3m", "cell": {"a": 10.923}, "sites": [["Zr", "24e", 0.2764, 0, 0], ["Sn", "8c", 0.25, 0.25, 0.25], ["O", "32f", 0.3836, 0.3836, 0.3836], ["F", "48h", 0, 0.1638, 0.1638]]}}, "notes_on_the_results": {"notes": ["Through its 4 O and 4 F, Zr shares edges with 4 Zr, and corners with 4 Zr and 4 Sn. Through its 4 O, Sn shares corners with 12 Zr.", "The formation energy is relative to ω-Zr (lower in r²SCAN than its usual form), grey Sn, O₂ molecules and F₂ molecules.", "The relaxed crystal is itself among the listed phases, one built by analogy with a form of PbZr₃O₄F₆.", "No moments survive from a start with parallel spins.", "The band gap is indirect, from Γ to X. The least direct gap lies at X."]}, "run_times": {"relaxation_and_ground_state": ["The learned potential PET-MAD, first guess at the structure, which DFT may not use (28 atoms): 12 s on 4 vCPUs (Intel Xeon).", "r²SCAN single point, 2 runs (28 atoms, 3×3×3 k-mesh): 9 s and 15 s (spin-polarised) on 4 vCPUs (AMD EPYC).", "r²SCAN relaxation (28 atoms, 3×3×3 k-mesh, 5 steps): 15 s on 4 vCPUs (AMD EPYC).", "r²SCAN relaxation (28 atoms, 5×5×5 k-mesh, 2 steps): 7 s on 16 vCPUs (AMD EPYC).", "r²SCAN single point with band energies, 2 runs (28 atoms, 3×3×3 k-mesh): 12 s (bands at 5 k-points) and 15 s (bands at 21 k-points) on 4 vCPUs (AMD EPYC).", "r²SCAN+SOC single point with band energies (28 atoms, 3×3×3 k-mesh, bands at 8 k-points): 12 s on 16 vCPUs (AMD EPYC).", "Together these used 10 vCPU-minutes."]}}